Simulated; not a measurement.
{"formula": "Ca2CuRhN2", "space_group": "Pmmm", "property": "plasma frequency and Fermi velocity", "method": {"name": "r²SCAN", "program": "The DFT code and BoltzTraP2 26.3.1", "known_error": "In our tests on 28 metals, its plasma frequencies missed the measured ones by 13% in the median and were mostly too high, most of all in the magnets Fe and FeSn, at 1.7 and 2.6 times the measured."}, "notes": ["BoltzTraP2 interpolated the bands from 905 irreducible k-points. The sums over the Fermi surface are at 300 K, without spin–orbit coupling. The plasma frequency is Drude's, unscreened. All electrons are taken to have one mean free path λ, which isn't calculated. Correlations that make electrons heavier are left out."], "caution": "Some of these results are doubtful; see the notes after them.", "structure": {"cell": {"a": 3.677, "b": 3.706, "c": 6.947}, "sites": [["Ca", "2q", 0, 0, 0.245], ["Cu", "1f", 0.5, 0.5, 0], ["Rh", "1h", 0.5, 0.5, 0.5], ["N", "1d", 0.5, 0, 0.5], ["N", "1e", 0, 0.5, 0]], "relaxed_in": "r²SCAN", "starting_structure": "a calculated one from the Open Quantum Materials Database"}, "values": {"plasma_frequency_eV": 4.03, "rms_fermi_velocity_1e5_m_per_s": 4.74, "resistivity_times_mean_free_path_1e-16_ohm_m2": 19.2, "lowest_plasma_frequency_eV": 0.64, "highest_plasma_frequency_eV": 6.69, "resistivity_times_mean_free_path_along_best_axis_1e-16_ohm_m2": 8.07, "resistivity_times_mean_free_path_along_worst_axis_1e-16_ohm_m2": 267}, "ground_state": {"method": "r²SCAN", "program": "dft", "energy_above_hull_meV_per_atom": 15, "magnetic_order": "none"}, "notes_on_the_results": {"notes": ["The plasma frequency is 6.69 eV along b, 1.91 along a and 0.64 along c, with a root mean square of 4.03. On their own k-mesh, these sums have 0.44 states per eV and atom at the Fermi level.", "The resistivity times λ is 8.07 × 10⁻¹⁶ Ω m² along b, 35.4 along a and 267 along c, with a harmonic mean of 19.2.", "Its free electrons move almost only along one direction. Such a metal often opens a gap by a Peierls distortion, which needs a larger cell or less symmetry than the relaxation allows."]}, "run_times": {"this_property": ["r²SCAN single point with band energies, 3 runs (6 atoms, 448 k-points): from 13 s (bands at 150 k-points) to 18 s (bands at 320 k-points) on 4 vCPUs (AMD EPYC), summing to 49 s.", "r²SCAN single point with band energies, 2 runs (6 atoms, 448 k-points): 6 s (bands at 360 k-points) and 10 s (bands at 905 k-points) on 16 vCPUs (AMD EPYC).", "BoltzTraP2, band interpolation and Boltzmann transport, 3 runs (6 atoms, 5 bands): from 4 s (150 irreducible k-points) to 10 s (905 irreducible k-points) on 4 vCPUs (AMD EPYC), summing to 18 s.", "Together these used 8.7 vCPU-minutes."]}}